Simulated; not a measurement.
{"formula": "HfZr2Ga", "space_group": "P4/mmm", "property": "Bader charges", "method": {"name": "r²SCAN, with Bader's analysis of the density", "program": "our DFT code", "known_error": "In our tests on over 100 crystals, our DFT code's and VASP's mean charges of an element differed by 0.01 e in the median, and by about 0.3 e at most, in perchlorates, where our DFT code's match a calculation with all the electrons."}, "notes": ["A Bader charge is not an oxidation state: in a salt it's usually smaller, and in an alloy it also counts how the atoms share the space.", "Our own script averages the atoms' charges, and gives any maximum of the density on a bond between two like atoms of a non-metal or metalloid to those atoms.", "Electrons between the atoms, as in an electride, count as an atom's unless the density has a maximum there.", "The values leave out spin–orbit coupling."], "structure": {"cell": {"a": 4.331, "c": 4.321}, "sites": [["Hf", "1a", 0, 0, 0], ["Zr", "2e", 0, 0.5, 0.5], ["Ga", "1c", 0.5, 0.5, 0]], "relaxed_in": "r²SCAN", "starting_structure": "a calculated one from the Alexandria database"}, "values": {"mean_charges_e": {"Hf": 0.35, "Zr": 0.57, "Ga": -1.49}, "mean_basin_volumes_Å3": {"Hf": 20.0, "Zr": 18.5, "Ga": 24.1}}, "ground_state": {"method": "r²SCAN", "program": "our DFT code", "energy_above_hull_meV_per_atom": 83, "magnetic_order": "none"}, "run_times": {"this_property": ["Our DFT code, r²SCAN single point with Bader charges (4 atoms, 2,592 k-points): 21 s on 4 vCPUs (AMD EPYC)."]}}